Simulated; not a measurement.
{"formula": "CaMgPt2Si2", "space_group": "P-3m1", "property": "surface energy and work function", "of": {"face": "(1 0 -1 0)", "termination": "half a plane of CaMg, with PtSi at 1.21 Å beneath it as cut"}, "method": {"name": "r²SCAN on a slab", "program": "dft"}, "notes": ["The cut leaves half of one plane on each side, and a face that ends in a whole plane can have very different values.", "The cut breaks 10.1 Ca–Pt (3.26 Å), 10.1 Ca–Si (3.22 Å), 10.1 Mg–Pt (2.79 Å), 10.1 Mg–Si (2.81 Å), 6.7 Ca–Mg (3.54 Å) and 6.7 Pt–Si (2.43 Å) bonds per nm², for the two new faces together.", "The slab is bare and stoichiometric. A learned potential (PET-OMat) chose its cut and starting positions, from which r²SCAN relaxed it.", "The values leave out spin–orbit coupling."], "caution": "Some of these results are doubtful; see the notes after them.", "values": {"surface_energy_J_per_m2": null, "work_function_eV": null}, "structure": {"cell": {"a": 4.205, "c": 7.078}, "sites": [["Ca", "1a", 0, 0, 0], ["Mg", "1b", 0, 0, 0.5], ["Pt", "2d", "1/3", "2/3", 0.3065], ["Si", "2d", "1/3", "2/3", 0.7008]], "relaxed_in": "r²SCAN", "starting_structure": "a calculated one from the Alexandria database", "slab": {"atoms": 48, "thickness_A": 14.6, "surface_cell": {"a": 7.08, "b": 8.41, "gamma": 90.0}}}, "ground_state": {"method": "r²SCAN", "program": "dft", "energy_above_hull_meV_per_atom": 26, "magnetic_order": "none"}, "notes_on_the_results": {"notes": ["More than 3.5 Å below the face, neighbouring atoms move 0.9 Å against each other as the slab relaxes, so it may no longer be a piece of this crystal. So its figures are unreliable, and none is given as a value."], "on_the_method": {"known_error": "None applies, since it gives no value."}}, "run_times": {"this_property": ["The learned potential PET-OMat, first guess at the structure, which DFT may not use (6 atoms): 8 s on 4 vCPUs (AMD EPYC).", "The learned potential PET-OMat, screening and relaxations of candidate slabs, 3 runs (at most 112 atoms): from 50 s (1 face) to 2.8 min (12 faces) on 16 vCPUs (AMD EPYC), summing to 4.6 min.", "r²SCAN relaxation in a fixed cell, 7 runs (cell with vacuum): from 24 s (12 atoms, 81 k-points, 5 steps) to 3.1 min (30 atoms, 45 k-points, 7 steps) on 16 vCPUs (Intel Xeon), summing to 15 min.", "r²SCAN single point, 4 runs: from 23 s (6 atoms, 1,690 k-points) to 90 s (6 atoms, 1,911 k-points) on 4 vCPUs (Intel Xeon), summing to 4.1 min.", "r²SCAN single point, 10 runs: from 37 s (12 atoms, 1,040 k-points) to 2.6 min (60 atoms, 49 k-points, cell with vacuum) on 16 vCPUs (Intel Xeon), summing to 14 min.", "Together these used 9.2 vCPU-hours.", "These runs were for 7 cuts of its faces together."]}}